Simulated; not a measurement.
{"formula": "In4BrCl3", "space_group": "Pmn2_1", "property": "orbital make-up of the electronic states", "method": {"name": "r²SCAN+rVV10, with Löwdin's projections of the states", "program": "our DFT code", "known_error": "In our tests on 61 crystals, our DFT code and VASP agreed within 0.05 eV on a centre and 1 point on a share nine times in ten, but another choice of orbitals often changes a share by 10 to 60% of itself, and typically moves a centre by 0.1 eV, or by 0.3 for an early metal's d and 0.7 for a metal's p."}, "notes": ["Our DFT code projects the states on free atoms' orbitals, made orthogonal by Löwdin's method, and our own script averages over energy, so counts and shares are approximate.", "A shell's centre is the mean energy of the middle 80% of its filled states, over all its element's atoms, and its marks are the means around their 10% and 90% points. Its count includes its share of the bonds, so a formally empty shell has one too.", "Energies are from the valence-band top, and states are counted down to −17 eV. A shell may have gaps between its marks, so its centre is a mean and needn't be a level. Weight in a distant band can pull a mark far out, and the centre too.", "The shares of the highest filled and the lowest empty state are means over any states that are degenerate with them. Those within 0.3 eV can differ, since a flatter band nearby can outweigh that state.", "The rest of the states lies in shells that aren't named, such as most elements' outer s, or in no orbital, as between the atoms.", "These states are calculated without spin–orbit coupling, which would split Br 4p and In 5p.", "The remaining notes are on the crystal's structure and ground state.", "The gap of a halide in r²SCAN+rVV10 is typically 25 to 35% too narrow, by our tests."], "structure": {"cell": {"a": 11.804, "b": 6.642, "c": 6.179}, "sites": [["In", "2a", 0, 0.2004, 0.0048], ["In", "2a", 0, 0.7619, 0.5], ["In", "4b", 0.2358, 0.7695, 0.9615], ["Br", "2a", 0, 0.3208, 0.5403], ["Cl", "2a", 0, 0.6232, 0.0543], ["Cl", "4b", 0.2502, 0.6521, 0.4114]], "relaxed_in": "r²SCAN+rVV10", "starting_structure": "a calculated one from the Alexandria database"}, "values": {"filled_shells": {"In 5s": {"electrons_per_atom": 1.8, "centre_eV": -2.44, "lower_mark_eV": -5.2, "upper_mark_eV": -0.3}, "In 5p": {"electrons_per_atom": 0.9, "centre_eV": null, "lower_mark_eV": null, "upper_mark_eV": -0.7}, "Br 4p": {"electrons_per_atom": 5.3, "centre_eV": -2.66, "lower_mark_eV": -4.7, "upper_mark_eV": -0.7}, "Cl 3p": {"electrons_per_atom": 5.4, "centre_eV": -3.06, "lower_mark_eV": -4.9, "upper_mark_eV": -1.3}}, "shares_within_0.3_eV_of_the_valence_band_top_percent": {"In 5s": 55, "Cl 3p": 18, "Br 4p": 18, "In 5p": 8, "the rest": 1}, "shares_within_0.3_eV_of_the_conduction_band_bottom_percent": {"In 5p": 78, "In 5s": 5, "Cl 3p": 4, "Br 4p": 1, "the rest": 12}, "shares_of_the_highest_filled_state_percent": {"In 5s": 60, "Br 4p": 20, "Cl 3p": 14, "In 5p": 5, "the rest": 1}, "shares_of_the_lowest_empty_state_percent": {"In 5p": 83, "Cl 3p": 1, "Br 4p": 1, "In 5s": 1, "the rest": 15}}, "ground_state": {"method": "r²SCAN+rVV10", "program": "our DFT code", "energy_above_hull_meV_per_atom": 31, "magnetic_order": "none"}, "notes_on_the_results": {"notes": ["Part of In 5p lies far down, among the s bands, which pull its lower mark down to −15.2 eV, and can pull its centre too, which comes out at −4.37 eV, so neither is given as a value."]}, "run_times": {"this_property": ["Our DFT code, r²SCAN+rVV10 single point with density of states (16 atoms, 48 k-points, 405-point k-mesh for the density of states): 34 s on 16 vCPUs (AMD EPYC)."]}}